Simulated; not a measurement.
{"formula": "Sc2TiPt9", "space_group": "P4/mmm", "property": "relaxed structure and formation energy", "method": {"name": "r²SCAN", "program": "our DFT code", "known_error": "On alloys and other crystals with few anions or none in our tests, it missed measured formation enthalpies by 0.05 eV per atom and volumes by 1.5% on average. Its competing phases and elements may have used any of our builds. Put on one zero, their energies agreed within 0.13 meV per atom in nine of ten, but about one magnetic run in fifty ended in another state."}, "notes": ["A learned potential took the relaxation's first steps, and DFT finished it. No distortion of lower symmetry was looked for, except any that an order of spins or orbitals brings, so the crystal may be unstable against one.", "The values with spin–orbit coupling rest on a further run, with no atom moved. All the others leave it out. In our tests on six compounds, our DFT code and VASP differed by 0.01 eV per atom on average in the coupling's effect on the formation energy.", "The hull is built from a list of measured and predicted phases of these elements, in the same method. Most of those were relaxed by a learned potential and then loosely by DFT, which in a few left the potential's cell as it was.", "In our tests the cohesive energies of 22 transition metals missed by 0.4 eV per atom on average, and a compound carries its elements' errors in proportion.", "The states at the Fermi level are averaged over about 0.1 eV.", "A label such as Pt1 counts that element's sites, in the structure's order.", "The formation energy is relative to hcp Sc (ferromagnetic in r²SCAN, unlike the real metal; the moments lower that metal by about 40 meV per Sc atom), ω-Ti (lower in r²SCAN than its usual form) and fcc Pt.", "Our list of phases has no other structure of this formula, so none was compared."], "structure": {"cell": {"a": 3.958, "c": 11.877}, "sites": [["Sc", "2g", 0, 0, 0.3337], ["Ti", "1a", 0, 0, 0], ["Pt", "1c", 0.5, 0.5, 0], ["Pt", "2e", 0, 0.5, 0.5], ["Pt", "2h", 0.5, 0.5, 0.3305], ["Pt", "4i", 0, 0.5, 0.1606]], "relaxed_in": "r²SCAN", "before_relaxation": {"source": "a calculated one from the Alexandria database", "space_group": "P4/mmm", "cell": {"a": 3.988, "c": 11.968}, "sites": [["Sc", "2g", 0, 0, 0.3339], ["Ti", "1a", 0, 0, 0], ["Pt", "1c", 0.5, 0.5, 0], ["Pt", "2e", 0, 0.5, 0.5], ["Pt", "2h", 0.5, 0.5, 0.3305], ["Pt", "4i", 0, 0.5, 0.1606]]}}, "values": {"formation_energy_eV_per_atom": -1.069, "energy_above_hull_meV_per_atom": 0, "cohesive_energy_eV_per_atom": 6.39, "band_gap_eV": 0.0, "states_at_fermi_level_per_eV_per_atom": 0.55, "unenhanced_sommerfeld_coefficient_mJ_per_K2_per_mol_of_atoms": 1.29, "density_g_per_cm3": 16.9, "volume_Å3_per_atom": 15.5, "magnetic_order": "none", "formation_energy_with_spin_orbit_eV_per_atom": -1.042, "band_gap_with_spin_orbit_eV": 0.0, "states_at_fermi_level_with_spin_orbit_per_eV_per_atom": 0.58, "dimensions_of_bonding": 3, "is_polar": false, "nearest_neighbours_Å": {"Pt–Pt": 2.75, "Ti–Pt": 2.75, "Sc–Pt": 2.8}, "neighbours": {"Sc": "12 Pt (8 at 2.80 and 4 at 2.85 Å) [cuboctahedron]", "Ti": "12 Pt (8 at 2.75 and 4 at 2.80 Å) [cuboctahedron]", "Pt1": "8 Pt at 2.75 Å and 4 Ti at 2.80 Å [cuboctahedron]", "Pt2": "4 Sc at 2.80 Å and 8 Pt (4 at 2.80 and 4 at 2.82 Å) [cuboctahedron]", "Pt3": "4 Sc at 2.80 Å and 8 Pt (4 at 2.82 and 4 at 2.83 Å) [cuboctahedron]", "Pt4": "2 Ti at 2.75 Å, 8 Pt (2 at 2.75, 4 at 2.80 and 2 at 2.83 Å) and 2 Sc at 2.85 Å [cuboctahedron]"}, "shortest_distances_of_other_pairs_Å": {"Sc–Sc": 3.95, "Ti–Ti": 3.96, "Sc–Ti": 3.96}, "lowest_mixture_of_other_formulas": [{"formula": "Sc3TiPt12", "space_group": "P4/mmm", "share_of_atoms": 0.667, "formation_energy_eV_per_atom": -1.081, "structure_is_from": "Alexandria"}, {"formula": "ScTiPt6", "space_group": "P4/mmm", "share_of_atoms": 0.333, "formation_energy_eV_per_atom": -1.042, "structure_is_from": "Alexandria"}], "energy_above_that_mixture_meV_per_atom": -1}, "notes_on_the_results": {"notes": ["The relaxed crystal is itself among the listed phases, one from Alexandria.", "No lower state came from starting with parallel spins."]}, "run_times": {"relaxation_and_ground_state": ["The learned potential PET-MAD, first guess at the structure, which DFT may not use (12 atoms): 13 s on 4 vCPUs (Intel Xeon).", "Our DFT code, r²SCAN single point, 5 runs (12 atoms): from 12 s (243 k-points, light settings) to 20 s (243 k-points, spin-polarised, light settings) on 4 vCPUs, summing to 78 s.", "Our DFT code, r²SCAN relaxation, 2 runs (12 atoms): 10 s (196 k-points, 5 steps) and 13 s (486 k-points, 4 steps) on 16 vCPUs (AMD EPYC).", "Our DFT code, r²SCAN single point with band energies (12 atoms, 256 k-points, bands at 126 k-points): 13 s on 16 vCPUs (AMD EPYC).", "Our DFT code, r²SCAN single point with density of states (12 atoms, 128 k-points, 1,024-point k-mesh for the density of states): 14 s on 16 vCPUs (AMD EPYC).", "Our DFT code, r²SCAN+SOC single point with density of states (12 atoms, 128 k-points, 1,024-point k-mesh for the density of states): 29 s on 16 vCPUs (AMD EPYC).", "Together these used 27 vCPU-minutes."]}}